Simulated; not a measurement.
{"formula": "Fr2LiBiI6", "space_group": "Fm-3m", "property": "refractive index and optical absorption", "method": {"name": "r²SCAN+rVV10 by independent particles, moved to HSE06's gap, without excitons, local fields, phonons or spin–orbit coupling", "program": "dft", "known_error": "In our tests on 54 crystals with direct gaps over 1.2 eV, it missed the refractive index measured below the gap by 3% on average, while Abbe numbers were about a quarter too high, and absorption near the edge was often only half the measured."}, "notes": ["If p, d or f levels of Bi and I form a band edge, spin–orbit coupling mixes them, which can brighten a weak or forbidden transition, though not one that parity forbids.", "The onsets share the error of HSE06's gap. In our tests on 56 compounds of Tl, Pb or Bi, HSE06 without spin–orbit coupling missed the measured gap by 0.5 eV on average, and was usually too wide.", "Coordinates of k are in the reciprocal axes of the conventional cell.", "The remaining notes are on the crystal's structure and ground state.", "Nearly all the compounds of Fr from which the hull is built are copies of like elements' compounds, so a missing competing phase is likelier than usual.", "Without spin–orbit coupling, the gap in r²SCAN+rVV10 of a compound of Pb, Bi or Po can be far wider than the real one, as it is in PbTe and Bi₂Te₃.", "With spin–orbit coupling a gap in r²SCAN+rVV10 is usually too narrow, so it needn't be nearer the real one than the gap without."], "caution": "Some of these results are doubtful; see the notes after them.", "structure": {"cell": {"a": 11.988}, "sites": [["Fr", "8c", 0.25, 0.25, 0.25], ["Li", "4a", 0, 0, 0], ["Bi", "4b", 0.5, 0.5, 0.5], ["I", "24e", 0.2454, 0, 0]], "relaxed_in": "r²SCAN+rVV10", "starting_structure": "a guess, made by putting other elements into another crystal's structure, with its cell estimated from like compounds, by learned potentials and a fit to DFT's volumes"}, "values": {"refractive_index_at_long_wavelengths": 2.2, "electronic_permittivity": 4.86, "refractive_index_at_589_nm": 2.38, "abbe_number": 7.8, "onset_of_direct_absorption_at_1_per_μm_eV": 3.11, "onset_above_band_gap_eV": 0.32, "onset_of_direct_absorption_at_10_per_μm_eV": 3.18, "direct_absorption_at_589_nm_per_μm": 0, "efficiency_of_an_ideal_solar_cell_0.5_μm_thick_by_direct_absorption_percent": 3.0}, "ground_state": {"method": "r²SCAN+rVV10", "program": "dft", "energy_above_hull_meV_per_atom": 18, "magnetic_order": "none"}, "notes_on_the_results": {"notes": ["Every transition is moved up by 0.43 eV, which makes the least direct gap 3.11 eV, as in HSE06. The band gap in HSE06 is 2.79 eV, and without phonons nothing is absorbed between the two.", "The transition across r²SCAN+rVV10's least direct gap, at a point near k = (0.38, 0.33, 0.33), is weak: its Kane energy 2|p|²/m is 0.15 eV, as a mean over polarisations. The first transition at that point whose mean Kane energy is 1 eV or more lies 0.04 eV higher. But absorption is strong just above that gap, so the transition across the least direct gap doesn't describe the edge.", "Up to 10 eV, the mean ε₂, smoothed by 0.1 eV, has peaks of 5.8 at 3.6 eV, 7.7 at 4.2 eV and 6.8 at 7.3 eV.", "Sunlight (AM1.5G) offers 3.2 mA/cm² above the band gap of 2.79 eV, of which a film 500 nm thick on a mirror, with no reflection at its front, absorbs 1.3 by direct transitions. With only the radiative loss of a perfect absorber with that gap, a film's efficiency would be 3.0%. With so indirect a gap a real film also absorbs with a phonon's help, as silicon does, and could be far more efficient.", "Spin–orbit coupling, which is left out, narrows the least direct gap by 1.15 eV, and may move the onsets by as much. The absorption at 589 nm could then be much stronger. The Abbe number would be lower, with the edge so near to blue light. A solar cell's efficiency could be far from this one."]}, "run_times": {"this_property": ["HSE06 single point with band energies (10 atoms, 3×3×3 k-mesh, bands at 4 k-points): 38 s on 32 vCPUs (Intel Xeon).", "r²SCAN+rVV10 single point with independent-particle optics, 2 runs (10 atoms, 4×4×4 k-mesh): 62 s (1 k-point for the optics, 28 empty bands) and 5.1 min (72 empty bands, k·p interpolation between the k-points) on 4 vCPUs (Intel Xeon).", "Together these used 45 vCPU-minutes."]}}